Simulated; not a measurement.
{"material": "amorphous Al₀.₅Zr₀.₅O₁.₂₇N₀.₃₂ on monolayer MoSe₂", "family": "amorphous insulators on monolayer channels", "design": {"channel": "MoSe2", "host": "Zr", "guest": "Al", "share": 0.5, "nitrogen": 0.2}, "what": "one periodic stack of amorphous Al₀.₅Zr₀.₅O₁.₂₇N₀.₃₂ and monolayer MoSe₂, with two interfaces", "formula": "Al26Mo12Zr26H8N18O68Se24", "method": "A stack is periodic, with one perfect trigonal prismatic sheet of 12 formula units between the two faces of a film of the insulator. The film was melted and quenched alone by the learned potential PET-MAD, with every mass set to 25 u, and four hydrogens on each face, which extra anions balance (two H₂O in an oxide). Restraints kept it within 21 Å, the anions apart, and each hydrogen on an anion near its face. That potential, with D3's dispersion, laid the sheet on the film and set the stack's height. Then r²SCAN+rVV10 relaxed its atoms for up to about eight steps at Γ, and r²SCAN at one other k-point lined up the sheet and the film's middle by the potentials at their atoms. The insulator's edges are medians over 6 cells of the glass alone, which PET-MAD quenched and r²SCAN relaxed. They are from PBE0 with 1/ε∞ of exact exchange, in one snapshot of PET-MAD's zero-point and 300 K vibrations. The sheet is cut from the 2H crystal, as r²SCAN+rVV10 relaxes that. Its edges are the free sheet's in HSE06, each moved as spin–orbit coupling moves r²SCAN's. The code is our DFT code, but for the crystal, the spin–orbit shifts and the glass's ε∞, which are VASP's.", "check_against_measurements": {"summary": "This method failed its check, against 20 barriers for holes by photoemission on MoS₂ and WS₂ of one or more layers. A change of insulator was 1.31 eV off (root mean square), where 0.5 was allowed and predicting no change gives 1.28. The values were 1.0 eV off, and the worst, one each of TiO₂ and ZnO, 2.5 eV. Three changes of channel on silica were 0.95 eV off, against 0.57. Six conduction edges by internal photoemission were from 0.4 eV too low to 1.4 eV too high. These figures are from before hydrogen was tethered to the anions in the melt. The channel's gap, which the barrier for electrons subtracts, is unchecked, as are the density, the permittivity and the bonds.", "properties": {}}, "caveats": ["The barriers rest on the dipoles of the film's faces, which the potential and the assumed amount of hydrogen set, and the standard errors leave that out. The potential feels no long-range field, and nothing keeps a film unpolarised. So a stack's barriers are for the film's middle, between faces whose own can differ by 2 eV. An insulator that is grown on a sheet may meet it quite differently, and its screening of the sheet's gap isn't included.", "A stack has a gap if r²SCAN gives it over 0.3 eV at its one k-point. The others are averaged in, and the mean is unsound if they are the majority.", "By our own rule, a cell is partly crystallised if its cations' strongest Bragg peak is over half a perfect crystal's. Glassy ones have 0.15 to 0.4 of it, and some lie between.", "The hybrid's gaps of these glasses can miss those of real films by about 2 eV either way. Silica's is 9.9 eV against a measured 8.9 (Afanas'ev and Stesmans, 2000).", "The quick quench leaves defects in some films, such as molecules of water, or silicon with under four anions."], "this_stack": {"electron_barrier_ev": 2.104, "hole_barrier_ev": 1.02, "r2scan_gap_at_one_k_point_ev": 1.684}, "mean_of_all_stacks": {"electron_barrier_ev": 1.454, "hole_barrier_ev": 1.669, "percent_with_a_gap": 100.0}, "partly_crystallised": false, "strongest_bragg_peak_of_the_cations": 0.207, "closest_pair_across_without_hydrogen": {"atoms": "Se–O", "angstrom": 3.01}, "hydrogens_on_no_anion": 0, "oxygens_with_two_or_more_hydrogens": 0, "quench_ps": 14.7, "structure_from_learned_potential": {"lattice_angstrom": [[11.46, 0.0, 0.0], [-5.73, 9.924, 0.0], [0.0, 0.0, 25.14]], "sites_fractional": [["Mo", 0.1672, 0.662, 0.0649], ["Se", 0.8356, 0.3316, 0.9993], ["Se", 0.8348, 0.3295, 0.1311], ["Mo", 0.3335, 0.9956, 0.065], ["Se", 0.9996, 0.6632, 0.0004], ["Se", 0.0023, 0.6626, 0.132], ["Mo", 0.1678, 0.1623, 0.0659], ["Se", 0.8351, 0.83, 0.001], ["Se", 0.8354, 0.8313, 0.1319], ["Mo", 0.3343, 0.4969, 0.0654], ["Se", 0.003, 0.1638, 0.9993], ["Se", 0.0012, 0.164, 0.1313], ["Mo", 0.4997, 0.8282, 0.0637], ["Se", 0.1683, 0.496, 0.999], ["Se", 0.1673, 0.4966, 0.1312], ["Mo", 0.5013, 0.3298, 0.0666], ["Se", 0.1662, 0.9954, 0.9999], ["Se", 0.1694, 0.9967, 0.1319], ["Mo", 0.6676, 0.664, 0.0666], ["Se", 0.3353, 0.3292, 0.0006], ["Se", 0.334, 0.3305, 0.1317], ["Mo", 0.8362, 0.9977, 0.065], ["Se", 0.5022, 0.6616, 0.9989], ["Se", 0.4997, 0.6643, 0.1312], ["Mo", 0.669, 0.1646, 0.0648], ["Se", 0.3326, 0.8289, 0.9982], ["Se", 0.334, 0.8286, 0.1296], ["Mo", 0.8351, 0.4966, 0.0663], ["Se", 0.5014, 0.1636, 0.9999], ["Se", 0.5014, 0.1618, 0.1311], ["Mo", 0.0022, 0.8303, 0.0665], ["Se", 0.6682, 0.4975, 0.0021], ["Se", 0.6681, 0.497, 0.1325], ["Mo", 0.002, 0.3306, 0.0651], ["Se", 0.6692, 0.9972, 0.9987], ["Se", 0.666, 0.9956, 0.1284], ["Zr", 0.6251, 0.9776, 0.3034], ["O", 0.6155, 0.7842, 0.6498], ["O", 0.129, 0.9627, 0.7749], ["O", 0.7912, 0.6941, 0.2707], ["O", 0.7316, 0.8852, 0.338], ["O", 0.489, 0.1868, 0.4323], ["O", 0.8002, 0.0952, 0.744], ["O", 0.8095, 0.8181, 0.7923], ["Al", 0.6245, 0.5228, 0.8654], ["Al", 0.616, 0.0495, 0.4999], ["N", 0.3468, 0.9135, 0.8054], ["Al", 0.0446, 0.5429, 0.3066], ["Al", 0.4346, 0.9574, 0.7393], ["N", 0.6124, 0.6272, 0.564], ["Zr", 0.2305, 0.7557, 0.6456], ["Al", 0.1762, 0.5125, 0.7244], ["O", 0.8858, 0.7733, 0.3755], ["Zr", 0.1008, 0.9227, 0.6956], ["Zr", 0.9, 0.0029, 0.7516], ["N", 0.09, 0.5619, 0.4693], ["O", 0.0993, 0.4683, 0.358], ["O", 0.2285, 0.7735, 0.551], ["O", 0.2562, 0.1712, 0.4951], ["Al", 0.9423, 0.0984, 0.3429], ["Zr", 0.9177, 0.1189, 0.539], ["Zr", 0.0974, 0.8513, 0.3901], ["O", 0.413, 0.2137, 0.8013], ["O", 0.8017, 0.9628, 0.5898], ["O", 0.1029, 0.5689, 0.775], ["O", 0.4083, 0.5416, 0.6593], ["O", 0.0543, 0.1583, 0.7952], ["O", 0.3666, 0.3377, 0.5837], ["N", 0.7456, 0.5934, 0.6523], ["O", 0.2787, 0.9043, 0.7003], ["O", 0.0432, 0.214, 0.5993], ["Zr", 0.9088, 0.412, 0.5111], ["O", 0.7396, 0.6699, 0.8977], ["O", 0.8515, 0.3684, 0.4243], ["Al", 0.3118, 0.8063, 0.2991], ["Zr", 0.895, 0.5538, 0.6688], ["Al", 0.4429, 0.6941, 0.386], ["Zr", 0.2162, 0.4825, 0.4937], ["O", 0.8756, 0.8507, 0.6938], ["O", 0.0853, 0.5452, 0.6629], ["Al", 0.7369, 0.192, 0.7135], ["N", 0.6104, 0.1471, 0.3386], ["O", 0.2545, 0.9006, 0.3362], ["O", 0.4217, 0.8982, 0.6182], ["O", 0.265, 0.855, 0.4392], ["O", 0.3702, 0.6515, 0.4522], ["O", 0.1649, 0.0396, 0.3977], ["Zr", 0.5603, 0.7198, 0.5016], ["Zr", 0.8119, 0.5891, 0.3279], ["N", 0.7457, 0.1651, 0.6414], ["Zr", 0.117, 0.1563, 0.4414], ["N", 0.5586, 0.8865, 0.5361], ["N", 0.2692, 0.441, 0.7647], ["O", 0.4586, 0.473, 0.8471], ["Al", 0.3048, 0.4738, 0.8356], ["N", 0.4491, 0.8347, 0.3484], ["O", 0.6929, 0.1434, 0.2377], ["Al", 0.1519, 0.263, 0.7387], ["O", 0.8381, 0.1499, 0.3132], ["O", 0.9621, 0.9931, 0.2907], ["Al", 0.9257, 0.8393, 0.5041], ["N", 0.0269, 0.6893, 0.8571], ["O", 0.5539, 0.433, 0.7259], ["O", 0.5269, 0.4249, 0.4794], ["O", 0.5654, 0.1353, 0.7359], ["O", 0.913, 0.0231, 0.4067], ["Zr", 0.8991, 0.7898, 0.8556], ["N", 0.8079, 0.3808, 0.7258], ["Al", 0.2834, 0.0332, 0.8118], ["O", 0.2658, 0.3795, 0.4321], ["O", 0.4436, 0.9062, 0.2523], ["Zr", 0.7217, 0.6417, 0.7387], ["Zr", 0.715, 0.5178, 0.5631], ["Zr", 0.9007, 0.5135, 0.7936], ["N", 0.86, 0.4381, 0.297], ["Zr", 0.9857, 0.3533, 0.629], ["O", 0.1067, 0.2316, 0.3564], ["Al", 0.4005, 0.8938, 0.5491], ["Al", 0.7088, 0.2545, 0.5892], ["Al", 0.151, 0.7404, 0.4879], ["N", 0.7226, 0.5264, 0.8071], ["O", 0.041, 0.2715, 0.4839], ["O", 0.3736, 0.5309, 0.3517], ["O", 0.9233, 0.661, 0.7413], ["Al", 0.3744, 0.285, 0.861], ["O", 0.0103, 0.6333, 0.3629], ["Al", 0.7727, 0.2553, 0.2928], ["O", 0.1949, 0.0314, 0.629], ["O", 0.4667, 0.0582, 0.5228], ["Zr", 0.2106, 0.2055, 0.6285], ["O", 0.6961, 0.8883, 0.2419], ["O", 0.3643, 0.571, 0.5467], ["Zr", 0.7787, 0.7778, 0.6191], ["O", 0.1825, 0.6598, 0.2731], ["O", 0.2957, 0.2855, 0.6985], ["Zr", 0.4409, 0.2349, 0.509], ["O", 0.0027, 0.0194, 0.5072], ["O", 0.072, 0.3378, 0.6988], ["N", 0.6379, 0.4541, 0.3646], ["O", 0.0332, 0.7938, 0.4706], ["O", 0.5441, 0.6458, 0.7438], ["O", 0.7732, 0.8172, 0.4775], ["N", 0.8539, 0.4304, 0.5972], ["N", 0.593, 0.6886, 0.413], ["Zr", 0.6015, 0.3184, 0.7685], ["Zr", 0.6622, 0.2973, 0.3925], ["Al", 0.0079, 0.5056, 0.4057], ["N", 0.7561, 0.3143, 0.8319], ["O", 0.2251, 0.3079, 0.8703], ["Al", 0.7972, 0.8442, 0.2815], ["O", 0.0752, 0.4381, 0.5596], ["Zr", 0.6251, 0.9534, 0.6247], ["Al", 0.1075, 0.1309, 0.8584], ["O", 0.8851, 0.7471, 0.5627], ["O", 0.292, 0.6117, 0.8587], ["O", 0.5338, 0.8975, 0.7083], ["O", 0.0599, 0.0959, 0.699], ["Al", 0.2088, 0.4033, 0.3671], ["O", 0.2477, 0.1031, 0.8701], ["Zr", 0.4297, 0.9875, 0.3955], ["Al", 0.4139, 0.4616, 0.7204], ["Al", 0.4824, 0.719, 0.6981], ["O", 0.309, 0.6772, 0.7024], ["Al", 0.7789, 0.839, 0.4041], ["O", 0.0538, 0.753, 0.6494], ["O", 0.5911, 0.306, 0.5706], ["N", 0.7702, 0.1943, 0.5279], ["O", 0.5892, 0.0068, 0.4337], ["Zr", 0.2187, 0.7185, 0.828], ["O", 0.9736, 0.976, 0.8796], ["Zr", 0.5027, 0.4868, 0.4066], ["Al", 0.4418, 0.5162, 0.5937], ["O", 0.538, 0.349, 0.8956], ["O", 0.8112, 0.5116, 0.4997], ["H", 0.4327, 0.8997, 0.2141], ["H", 0.0475, 0.0177, 0.2749], ["H", 0.6198, 0.1464, 0.2202], ["H", 0.7059, 0.9168, 0.2053], ["H", 0.7308, 0.3127, 0.8707], ["H", 0.771, 0.2345, 0.8267], ["H", 0.0103, 0.6505, 0.8951], ["H", 0.5614, 0.3025, 0.9218]]}, "structure_after_r2scan": {"lattice_angstrom": [[11.46, 0.0, 0.0], [-5.73, 9.924, 0.0], [0.0, 0.0, 25.14]], "sites_fractional": [["Mo", 0.181, 0.659, 0.0638], ["Se", 0.8497, 0.3292, 0.9978], ["Se", 0.849, 0.326, 0.1305], ["Mo", 0.3477, 0.9931, 0.0635], ["Se", 0.0135, 0.6599, 0.9991], ["Se", 0.0163, 0.6601, 0.1313], ["Mo", 0.182, 0.1601, 0.0643], ["Se", 0.8492, 0.8268, 0.9991], ["Se", 0.8494, 0.8287, 0.131], ["Mo", 0.3486, 0.4943, 0.064], ["Se", 0.0167, 0.161, 0.9975], ["Se", 0.0154, 0.1607, 0.1303], ["Mo", 0.5148, 0.8258, 0.0622], ["Se", 0.1818, 0.4932, 0.9974], ["Se", 0.1817, 0.4935, 0.1303], ["Mo", 0.5155, 0.3276, 0.0651], ["Se", 0.1801, 0.9925, 0.998], ["Se", 0.1832, 0.9942, 0.1307], ["Mo", 0.6821, 0.6612, 0.0652], ["Se", 0.3492, 0.3269, 0.9987], ["Se", 0.348, 0.3278, 0.1306], ["Mo", 0.8502, 0.9946, 0.0636], ["Se", 0.5166, 0.6588, 0.9972], ["Se", 0.5141, 0.6615, 0.1302], ["Mo", 0.6829, 0.1617, 0.0634], ["Se", 0.3464, 0.8258, 0.9968], ["Se", 0.3487, 0.826, 0.1284], ["Mo", 0.8488, 0.4936, 0.0655], ["Se", 0.5152, 0.1612, 0.9983], ["Se", 0.515, 0.1593, 0.1298], ["Mo", 0.0157, 0.8273, 0.0652], ["Se", 0.6832, 0.4949, 0.0003], ["Se", 0.682, 0.4942, 0.1318], ["Mo", 0.0158, 0.3272, 0.0639], ["Se", 0.6836, 0.9946, 0.9968], ["Se", 0.6808, 0.9935, 0.1273], ["Zr", 0.6224, 0.9793, 0.3047], ["O", 0.6124, 0.7852, 0.65], ["O", 0.1234, 0.9612, 0.7757], ["O", 0.7855, 0.6947, 0.2713], ["O", 0.7273, 0.8857, 0.3389], ["O", 0.4841, 0.1853, 0.4327], ["O", 0.7981, 0.098, 0.7441], ["O", 0.8062, 0.8188, 0.7926], ["Al", 0.6202, 0.5227, 0.8654], ["Al", 0.6121, 0.051, 0.5002], ["N", 0.3438, 0.9137, 0.8056], ["Al", 0.042, 0.5446, 0.3064], ["Al", 0.4319, 0.9583, 0.7395], ["N", 0.6087, 0.6271, 0.5643], ["Zr", 0.2275, 0.7572, 0.6461], ["Al", 0.1729, 0.5138, 0.7246], ["O", 0.8838, 0.7754, 0.3755], ["Zr", 0.097, 0.9232, 0.696], ["Zr", 0.8953, 0.0033, 0.7516], ["N", 0.0877, 0.5638, 0.4693], ["O", 0.0968, 0.4701, 0.358], ["O", 0.2253, 0.7745, 0.5518], ["O", 0.252, 0.1712, 0.4948], ["Al", 0.9393, 0.1008, 0.3434], ["Zr", 0.9128, 0.118, 0.539], ["Zr", 0.0942, 0.8513, 0.3909], ["O", 0.4066, 0.2135, 0.8006], ["O", 0.7979, 0.963, 0.59], ["O", 0.0993, 0.5696, 0.7754], ["O", 0.4059, 0.5426, 0.6595], ["O", 0.0499, 0.1582, 0.7957], ["O", 0.3625, 0.3367, 0.5834], ["N", 0.741, 0.5937, 0.6525], ["O", 0.2759, 0.9065, 0.7007], ["O", 0.0376, 0.2131, 0.5997], ["Zr", 0.9059, 0.4116, 0.5114], ["O", 0.7362, 0.6686, 0.8984], ["O", 0.8492, 0.3684, 0.424], ["Al", 0.3096, 0.8088, 0.2997], ["Zr", 0.8912, 0.5546, 0.668], ["Al", 0.4412, 0.6953, 0.3861], ["Zr", 0.212, 0.4829, 0.4939], ["O", 0.8724, 0.8511, 0.6941], ["O", 0.082, 0.5463, 0.6634], ["Al", 0.7336, 0.1933, 0.7134], ["N", 0.6074, 0.1496, 0.3391], ["O", 0.2527, 0.9024, 0.3371], ["O", 0.4185, 0.8984, 0.6189], ["O", 0.2611, 0.8554, 0.44], ["O", 0.3689, 0.6527, 0.4523], ["O", 0.1602, 0.0393, 0.3976], ["Zr", 0.5557, 0.7207, 0.502], ["Zr", 0.8087, 0.5897, 0.3281], ["N", 0.7424, 0.1667, 0.6414], ["Zr", 0.1134, 0.1574, 0.4416], ["N", 0.5559, 0.8883, 0.537], ["N", 0.2657, 0.442, 0.7651], ["O", 0.4544, 0.4732, 0.8478], ["Al", 0.3003, 0.4738, 0.8362], ["N", 0.4468, 0.8359, 0.3485], ["O", 0.6896, 0.1455, 0.2383], ["Al", 0.1483, 0.2637, 0.7391], ["O", 0.8349, 0.1519, 0.314], ["O", 0.9574, 0.9966, 0.2904], ["Al", 0.9218, 0.8401, 0.5045], ["N", 0.0234, 0.691, 0.8571], ["O", 0.551, 0.434, 0.7261], ["O", 0.5234, 0.4234, 0.4791], ["O", 0.5622, 0.1366, 0.7359], ["O", 0.9094, 0.0245, 0.407], ["Zr", 0.8942, 0.7889, 0.8556], ["N", 0.8035, 0.3821, 0.7257], ["Al", 0.2787, 0.0322, 0.8121], ["O", 0.2615, 0.3795, 0.4325], ["O", 0.4409, 0.9122, 0.2533], ["Zr", 0.7174, 0.642, 0.7386], ["Zr", 0.7127, 0.52, 0.5628], ["Zr", 0.8966, 0.5126, 0.7932], ["N", 0.8578, 0.44, 0.2971], ["Zr", 0.9835, 0.3545, 0.6295], ["O", 0.104, 0.2329, 0.3568], ["Al", 0.3974, 0.8949, 0.55], ["Al", 0.7046, 0.2558, 0.5893], ["Al", 0.1472, 0.7414, 0.4889], ["N", 0.7193, 0.5269, 0.8073], ["O", 0.037, 0.2724, 0.4845], ["O", 0.3709, 0.5315, 0.3521], ["O", 0.9188, 0.6596, 0.7412], ["Al", 0.3695, 0.2848, 0.8608], ["O", 0.0073, 0.6345, 0.3629], ["Al", 0.7688, 0.257, 0.2938], ["O", 0.1891, 0.0316, 0.6292], ["O", 0.4635, 0.0596, 0.5237], ["Zr", 0.2061, 0.2061, 0.629], ["O", 0.6927, 0.8898, 0.2427], ["O", 0.3624, 0.5712, 0.5463], ["Zr", 0.775, 0.7782, 0.6193], ["O", 0.1798, 0.6631, 0.2731], ["O", 0.2923, 0.2868, 0.6986], ["Zr", 0.436, 0.2357, 0.5109], ["O", 0.9988, 0.0198, 0.5072], ["O", 0.0695, 0.3391, 0.6991], ["N", 0.6368, 0.4553, 0.3657], ["O", 0.0293, 0.7947, 0.471], ["O", 0.541, 0.6473, 0.7443], ["O", 0.7695, 0.8185, 0.478], ["N", 0.8516, 0.4316, 0.5971], ["N", 0.5918, 0.6898, 0.4129], ["Zr", 0.5966, 0.3179, 0.7688], ["Zr", 0.658, 0.2966, 0.3942], ["Al", 0.0048, 0.5068, 0.4057], ["N", 0.7515, 0.3131, 0.8318], ["O", 0.2206, 0.3068, 0.8708], ["Al", 0.7934, 0.8458, 0.2824], ["O", 0.0734, 0.4394, 0.56], ["Zr", 0.6227, 0.9555, 0.6252], ["Al", 0.1037, 0.1295, 0.8584], ["O", 0.8805, 0.746, 0.5626], ["O", 0.2853, 0.6103, 0.86], ["O", 0.5314, 0.8989, 0.7086], ["O", 0.0561, 0.0962, 0.6997], ["Al", 0.2059, 0.4046, 0.3674], ["O", 0.2447, 0.103, 0.8705], ["Zr", 0.4251, 0.9889, 0.3964], ["Al", 0.4104, 0.4624, 0.7208], ["Al", 0.4796, 0.7203, 0.6982], ["O", 0.3064, 0.6786, 0.703], ["Al", 0.7759, 0.8397, 0.4045], ["O", 0.051, 0.7548, 0.6495], ["O", 0.5879, 0.3081, 0.5715], ["N", 0.7664, 0.1955, 0.5283], ["O", 0.5841, 0.0058, 0.4342], ["Zr", 0.2145, 0.7186, 0.8288], ["O", 0.9711, 0.9749, 0.8807], ["Zr", 0.5006, 0.4886, 0.4069], ["Al", 0.4378, 0.5153, 0.5938], ["O", 0.5326, 0.3482, 0.8957], ["O", 0.8076, 0.5101, 0.4992], ["H", 0.4322, 0.905, 0.2152], ["H", 0.0449, 0.015, 0.2789], ["H", 0.6125, 0.1457, 0.2231], ["H", 0.7057, 0.9233, 0.2067], ["H", 0.73, 0.3125, 0.871], ["H", 0.7684, 0.2346, 0.8263], ["H", 0.0035, 0.6487, 0.8945], ["H", 0.5603, 0.2938, 0.9152]]}, "definitions": "The barrier for holes is the channel's valence edge less the insulator's, and that for electrons is the insulator's conduction edge less the channel's. By our own rule, the glass's valence edge passes over one filled level for every 20 anions, which in oxides usually puts it 0.2 to 0.7 eV under the highest, and with nitrogen can put it further. Its conduction edge passes over up to as many empty levels that are spread over fewer than ten atoms.", "run_times": ["r²SCAN and HSE06 on the channel in our DFT code, 2 runs (3 to 12 atoms): 10 to 58 s each on 16 vCPUs (AMD EPYC).", "melt, quench and vibrations of the glass with PET-MAD, 6 runs (114 atoms): 2,313 to 2,635 s each on 4 vCPUs (AMD EPYC).", "r²SCAN relaxation of the glass in our DFT code, 6 runs (114 atoms): 119 to 658 s each on 16 vCPUs (AMD EPYC).", "levels of the glass in our DFT code, once with HSE06 and twice with dielectric-dependent PBE0, 6 runs (114 atoms): 182 to 425 s each on 16 vCPUs (AMD EPYC, Intel Xeon).", "melt and quench of the film with PET-MAD, 16 runs (146 atoms): 2,467 to 2,744 s each on 4 vCPUs (AMD EPYC).", "relaxation of the sheet on the film with PET-MAD and D3, 16 runs (182 atoms): 464 to 958 s each on 4 vCPUs (AMD EPYC).", "r²SCAN+rVV10 relaxation of the stack in our DFT code, 16 runs (182 atoms): 94 to 191 s each on 16 vCPUs (AMD EPYC, Intel Xeon)."]}